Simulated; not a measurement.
{"formula": "Y2GeSe4", "space_group": "Fd-3m", "property": "electric field gradients and quadrupole couplings", "method": {"name": "r²SCAN+rVV10", "program": "dft", "known_error": "In our tests on 74 crystals, 83 quadrupole couplings of various elements lay typically 10% from the measured ones, and within 25% four times in five, though small ones can be far off."}, "notes": ["The gradients are for atoms at rest. Vzz is the tensor's principal value of largest size.", "The remaining notes are on the crystal's structure and ground state.", "The gap in r²SCAN+rVV10 is typically 20 to 30% too narrow, by our tests."], "structure": {"origin_choice": 2, "cell": {"a": 11.721}, "sites": [["Y", "16c", 0, 0, 0], ["Ge", "8b", 0.375, 0.375, 0.375], ["Se", "32e", 0.2434, 0.2434, 0.2434]], "relaxed_in": "r²SCAN+rVV10", "starting_structure": "a calculated one from the Open Quantum Materials Database"}, "values": {"sites": {"Y": {"Vzz_1e21_V_per_m2": -0.93, "asymmetry": 0.0}, "Ge": {"Vzz_1e21_V_per_m2": 0.0}, "Se": {"Vzz_1e21_V_per_m2": 14.8, "asymmetry": 0.0, "Vzz_axis": "along ⟨111⟩ (towards a neighbouring Ge)"}}}, "ground_state": {"method": "r²SCAN+rVV10", "program": "dft", "energy_above_hull_meV_per_atom": 92, "magnetic_order": "none"}, "notes_on_the_results": {"notes": ["Among the atoms of Se, Vzz lies along 4 different directions.", "By Löwdin's projections, Se's p orbital along the axis of Vzz holds 1.42 electrons, and the two across it 1.64 each on average. These counts move charge from anions to cations, so they compare only between sites with like neighbours, and to about 0.03 electron. In our tests such counts followed large changes of a gradient, but not always those of about 10%."]}, "run_times": {"this_property": ["r²SCAN+rVV10 single point with electric field gradients (14 atoms, 5×5×5 k-mesh): 23 s on 4 vCPUs (AMD EPYC).", "r²SCAN+rVV10 single point (14 atoms, 5×5×5 k-mesh): 24 s on 4 vCPUs (AMD EPYC).", "Together these used 3.1 vCPU-minutes."]}}